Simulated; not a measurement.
{"formula": "RbBaZnF6", "space_group": "Imma", "property": "band gap", "method": {"name": "HSE06, without phonons or spin–orbit coupling", "program": "dft", "known_error": "We have no test on such magnets, and in our tests on 44 magnetic insulators of 3d metals HSE06 missed the measured gap by 0.7 eV on average."}, "notes": ["Coordinates of k are in the reciprocal axes of the conventional cell.", "The remaining notes are on the crystal's structure and ground state.", "r²SCAN can choose the wrong magnetic order, or give one to a crystal that really has none."], "structure": {"cell": {"a": 7.884, "b": 8.306, "c": 9.921}, "sites": [["Rb", "4e", 0, 0.25, 0.5833], ["Ba", "4a", 0, 0, 0], ["Zn", "4c", 0.25, 0.25, 0.25], ["F", "4e", 0, 0.25, 0.1769], ["F", "4e", 0, 0.25, 0.8555], ["F", "16j", 0.2041, 0.0907, 0.3783]], "relaxed_in": "r²SCAN", "starting_structure": "a calculated one from the Alexandria database"}, "values": {"band_gap_eV": 1.6, "gap_type": "direct", "valence_top_at": "zone-boundary point k = (0.5, 0, 0.5)", "conduction_bottom_at": "zone-boundary point k = (0.5, 0, 0.5)", "least_direct_gap_eV": 1.6, "sizes_of_the_largest_moments_within_atomic_spheres_μB": {"Zn": 0.31, "F": 0.17}}, "ground_state": {"method": "r²SCAN", "program": "dft", "energy_above_hull_meV_per_atom": 36, "band_gap_eV": 0.34, "magnetic_order": "antiferromagnetic"}, "notes_on_the_results": {"notes": ["The valence bands are as high at the zone-boundary point k = (0, 0, 1), to within 0.01 eV."]}, "run_times": {"this_property": ["HSE06 single point with band energies (18 atoms, 3×3×3 k-mesh, bands at 4 k-points, spin-polarised): 22 s on 16 vCPUs (AMD EPYC)."]}}